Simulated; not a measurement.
{"film": "amorphous TeO₂", "guest": "Sr", "charge": "+2", "method": "Plane-wave PAW DFT in our DFT code, at Γ, in fixed periodic cells with one added atom of the guest. Many starts were proposed by a learned potential, and r²SCAN found every structure here, with a cutoff of 330 eV, coarse grids and a held total spin. Energies are single points at those structures, with a free spin and the program's search for lower electronic states, in r²SCAN, r²SCAN+rVV10 and PBEsol at 570 eV, and in HSE06 and DD-PBE0 at 510 eV. (The cutoffs are smooth, and the program's warnings quote their upper ends, 10% higher.) Another method may prefer another site, spin or path than r²SCAN's. DD-PBE0 is PBE0 with 1/ε∞ of exact exchange, here 0.22. A full shell with a wide gap was tested for a magnetic state only in r²SCAN. There is no spin–orbit coupling, and no thermal or zero-point term. A cell's highest filled and lowest empty Kohn–Sham levels are given where they lie at the guest, shifted for its images, which can put them outside the gap.", "cells": "The film is modelled by 6 periodic cells, with no surface, which were chosen from 8 for a low energy and a wide gap. First the learned potential PET-MAD-S 1.6 quenched them from the melt at a median rate of about 50 K/ps, with springs to keep hot anions from pairing. r²SCAN, in an earlier build of our DFT code, then aged each by keeping whichever of over 100 local disturbances lowered it, and r²SCAN+rVV10 relaxed it to zero stress. This record uses 2 of them.", "check_against_measurements": "This film and charge haven't been checked. In the method's main check, which it missed, singly charged ions' barriers in SiO₂ and As₂Se₃ were about a quarter too low. Six looser comparisons were from 56% too low to 31% too high, and four disputed or doubtful measurements were missed by factors of 2 to 9.", "known_errors": "Cells' barriers scatter by a median 21% of their mean. A missed chain leaves a barrier too high, and a missed site too low. Searched twice as hard from another seed, 11 barriers under 2.8 eV moved by a mean of 7% (37% at worst). Higher ones are usually too high: 11 moved by a mean of 12% (39% at worst), mostly downwards. The RPA, at r²SCAN's structures, differed from 113 full shells' barriers by a mean of 4%, and VASP's r²SCAN from 14 barriers by 1%. In cells four times as large, 9 barriers at charge +1 moved by a mean of 1.4%, and 3 other saddles weren't found again. Real films have rarer and deeper traps, and other defects, than a few small cells do.", "film_alone": {"atoms_in_a_cell": {"O": 68, "Te": 34}, "density_g_per_cm3": 5.61, "r²SCAN_permittivity_at_Γ_as_a_median_of_three_cells": {"static": 24.56, "optical": 4.49}, "gap_at_Γ_eV": {"r²SCAN": 3.12, "r²SCAN+rVV10": 3.09, "PBEsol": 2.74, "HSE06": 3.91, "DD-PBE0": 4.42}}, "definitions": "A cell's barrier is the highest top on the lowest chain of hops found that takes the guest from its lowest site to a site at least 10 Å away, and counts from the lowest site. The search, in r²SCAN, pulled the guest from the low sites in many directions, ran elastic bands between some of them, converged the saddles that mattered, and relaxed to both sides of each. The other methods were run only at the first site and r²SCAN's one or two highest tops, so they can miss their own highest. It's that atom's own barrier, with no field and no other defect. The charge is the whole cell's, and the barrier has no correction for its images. The film's strain energy is that of its atoms as they stand, with the guest taken away, over the untouched film. Its lasting change compares the last site with the first, each emptied and relaxed. Two of the film's atoms count as bonded up to 0.33 Å over their covalent radii's sum, unless both are Si, Ge, B or P and they share two or more N, O or C neighbours. A bond is listed as broken or made only if their distance also changes by over 0.5 Å, and a metal's contacts with metals, Si or Ge aren't listed.", "this_charge's_mean_energy_over_the_stablest_at_mid-gap_eV": {"r²SCAN": 0.0, "HSE06": 0.0}, "mean_barrier_eV": {"r²SCAN": 2.45, "r²SCAN+rVV10": 2.44, "PBEsol": 2.34, "HSE06": 2.47, "DD-PBE0": 2.49}, "methods_spread_percent_of_r²SCAN's": 6, "methods_agree_on_the_cells'_order": true, "rates": {"about": "log₁₀ of the rate a second of such a move, from each method's mean barrier, with an assumed prefactor of 10¹³ a second, no field, and the film and the charge unchanged. An error of 0.2 eV is 1.5 powers of ten at 400 °C.", "100 °C": {"r²SCAN": -20.1, "r²SCAN+rVV10": -20.0, "PBEsol": -18.6, "HSE06": -20.4, "DD-PBE0": -20.6, "r²SCAN's_slowest_and_fastest_cells": [-23.1, -17.1]}, "400 °C": {"r²SCAN": -5.3, "r²SCAN+rVV10": -5.3, "PBEsol": -4.5, "HSE06": -5.5, "DD-PBE0": -5.6, "r²SCAN's_slowest_and_fastest_cells": [-7.0, -3.7]}}, "by_cell": {"cell 1": {"search": "7 paths that a learned potential proposed, 175 pulls (50 of them drawing together atoms of the film that had lost a bond) and 3 bands met 91 sites and 19 converged saddles, in 7,738 force calls, of which the last 3,571 gained little or nothing.", "barrier_eV": {"r²SCAN": 2.67, "r²SCAN+rVV10": 2.66, "PBEsol": 2.57, "HSE06": 2.66, "DD-PBE0": 2.67}, "r²SCAN": {"lowest_site": {"film's_bonds_changed": {"broken": {"Te–O": 3}, "made": {"Te–O": 1}}, "neighbours_Å": "O 2.40, O 2.53, O 2.54, O 2.57, O 2.63, O 2.70, O 2.71, O 3.06", "guest's_Bader_charge_e": 1.67, "cell's_moment_μB": 0, "film's_strain_energy_eV": 2.37, "atoms_within_3.6_Å_of_the_guest_xyz": "O -0.48 2.00 -1.24; O -0.89 -2.24 0.79; O 1.93 -0.42 -1.60; O -2.55 -0.22 -0.22; O -0.26 -0.19 2.61; O 2.01 1.63 0.78; O 1.71 -1.54 1.43; O -0.22 -1.89 -2.39; Te 0.43 -1.93 2.73; Te -2.77 -2.15 0.60; Te 2.55 0.80 2.35"}, "highest_top": {"distance_from_the_lowest_site_Å": 9.9, "film's_bonds_changed_since_then": {"broken": {"Te–O": 4}, "made": {"Te–O": 3}}, "neighbours_Å": "O 2.38, O 2.40, O 2.41, O 2.46, O 2.51, O 2.80, O 2.83", "guest's_Bader_charge_e": 1.6, "cell's_moment_μB": 0, "film's_strain_energy_eV": 3.43, "atoms_within_3.6_Å_of_the_guest_xyz": "O 1.25 2.02 0.03; O -1.57 0.49 1.75; O -1.05 -1.75 -1.28; O -0.07 -1.98 1.45; O -0.58 1.12 -2.17; O -1.38 2.44 0.03; O 0.88 0.07 2.69; Te 1.30 0.08 -2.78; Te -1.10 -1.02 2.79; Te -0.62 2.60 1.82; Te -0.72 -3.16 -0.13; Te -0.51 2.96 -1.67; O 1.07 -3.38 -0.64"}, "hops": [{"top_eV": 2.14, "neighbours_at_the_top_Å": "O 2.39, O 2.40, O 2.41, O 2.44, O 2.51, Te 3.08", "next_site_eV": 1.11, "neighbours_there_Å": "O 2.36, O 2.42, O 2.48, O 2.67, O 2.68, O 3.04, O 3.13, Te 3.23", "guest_moves_Å": 3.7, "film's_largest_move_Å": 2.4, "lesser_sites_passed": 4}, {"top_eV": 2.62, "neighbours_at_the_top_Å": "O 2.36, O 2.47, O 2.51, O 2.57, O 2.58, O 2.92, O 2.92, O 3.17, O 3.18", "next_site_eV": 1.64, "neighbours_there_Å": "O 2.37, O 2.46, O 2.47, O 2.56, O 2.57, O 2.79, O 2.86, Te 3.33", "guest_moves_Å": 4.5, "film's_largest_move_Å": 2.7}, {"top_eV": 2.64, "neighbours_at_the_top_Å": "O 2.36, O 2.43, O 2.46, O 2.49, O 2.73, Te 3.16, O 3.17", "next_site_eV": 0.53, "neighbours_there_Å": "O 2.40, O 2.42, O 2.45, O 2.47, O 2.50, O 2.54, Te 3.12", "guest_moves_Å": 2.3, "film's_largest_move_Å": 2.8, "lesser_sites_passed": 1}, {"top_eV": 1.12, "neighbours_at_the_top_Å": "O 2.42, O 2.57, O 2.59, O 2.60, O 2.62, O 2.63, O 2.74, O 2.99, Te 3.28", "next_site_eV": 0.64, "neighbours_there_Å": "O 2.41, O 2.45, O 2.54, O 2.55, O 2.57, O 2.59, O 2.61, Te 3.26", "guest_moves_Å": 0.4, "film's_largest_move_Å": 2.4, "lesser_sites_passed": 1}, {"top_eV": 2.36, "neighbours_at_the_top_Å": "O 2.48, O 2.52, O 2.53, O 2.61, O 2.65, O 2.90, O 2.94, Te 3.01, O 3.15, O 3.18", "next_site_eV": 1.62, "neighbours_there_Å": "O 2.32, O 2.38, O 2.46, O 2.51, O 2.54, O 2.95, Te 3.04, O 3.06, Te 3.51", "guest_moves_Å": 4.3, "film's_largest_move_Å": 2.5, "lesser_sites_passed": 1}, {"top_eV": 2.67, "neighbours_at_the_top_Å": "O 2.38, O 2.40, O 2.41, O 2.46, O 2.51, O 2.80, O 2.83", "next_site_eV": 0.08, "neighbours_there_Å": "O 2.38, O 2.58, O 2.58, O 2.59, O 2.72, O 2.73, O 2.73, O 3.05", "guest_moves_Å": 4.8, "film's_largest_move_Å": 0.8}], "film's_bonds_changed_at_the_end": {"broken": {"Te–O": 2}, "made": {"Te–O": 2}}, "lasting_change_in_the_film_eV": -0.7}}, "cell 2": {"search": "285 pulls and 8 bands met 102 sites and 19 converged saddles, in 11,540 force calls, of which the last 3,857 gained little or nothing.", "barrier_eV": {"r²SCAN": 2.23, "r²SCAN+rVV10": 2.22, "PBEsol": 2.11, "HSE06": 2.27, "DD-PBE0": 2.3}, "r²SCAN": {"lowest_site": {"film's_bonds_changed": {"broken": {"Te–O": 2}, "made": {"Te–O": 1}}, "neighbours_Å": "O 2.46, O 2.48, O 2.50, O 2.64, O 2.65, O 2.71, O 2.85", "guest's_Bader_charge_e": 1.68, "cell's_moment_μB": 0, "film's_strain_energy_eV": 2.27, "atoms_within_3.6_Å_of_the_guest_xyz": "O 0.27 -2.34 0.73; O 1.88 1.61 -0.09; O -0.54 0.75 -2.32; O 0.38 -1.61 -2.06; O 2.40 -1.04 -0.40; O -1.60 2.10 0.61; O 1.37 -0.61 2.42; Te 1.95 -2.30 1.80; O -1.73 -1.82 2.54; Te 3.46 0.76 -0.50"}, "highest_top": {"distance_from_the_lowest_site_Å": 6.6, "film's_bonds_changed_since_then": {"broken": {"Te–O": 5}, "made": {"Te–O": 7}}, "neighbours_Å": "O 2.29, O 2.47, O 2.49, O 2.50, O 2.65, O 2.76, O 3.04, Te 3.88", "guest's_Bader_charge_e": 1.65, "cell's_moment_μB": 0, "film's_strain_energy_eV": 3.64, "atoms_within_3.6_Å_of_the_guest_xyz": "O 2.17 -0.59 -0.46; O -2.37 -0.40 0.56; O -0.77 0.56 2.30; O 1.73 0.68 1.67; O 0.37 1.01 -2.42; O 0.35 -1.65 -2.18; O 0.60 -2.98 -0.06; Te -2.64 -1.87 -0.78; Te -1.62 1.85 -2.41; Te 3.46 0.24 0.66; Te -2.63 0.66 2.27; O -2.51 2.25 1.08; Te 2.06 -2.37 -1.69"}, "hops": [{"top_eV": 2.17, "neighbours_at_the_top_Å": "O 2.34, O 2.34, O 2.41, O 2.45, O 2.66, O 2.83", "next_site_eV": 1.52, "neighbours_there_Å": "O 2.46, O 2.48, O 2.48, O 2.48, O 2.63, O 2.88, O 2.96, Te 3.28, Te 3.55", "guest_moves_Å": 5.5, "film's_largest_move_Å": 1.3, "lesser_sites_passed": 4}, {"top_eV": 1.77, "neighbours_at_the_top_Å": "O 2.46, O 2.47, O 2.53, O 2.54, O 2.62, O 2.76, O 2.95, Te 3.25", "next_site_eV": 1.58, "neighbours_there_Å": "O 2.42, O 2.50, O 2.53, O 2.54, O 2.57, O 2.65, O 2.83, O 3.19, Te 3.27", "guest_moves_Å": 0.3, "film's_largest_move_Å": 1.4}, {"top_eV": 2.23, "neighbours_at_the_top_Å": "O 2.29, O 2.47, O 2.49, O 2.50, O 2.65, O 2.76, O 3.04, Te 3.88", "next_site_eV": 0.74, "neighbours_there_Å": "O 2.46, O 2.48, O 2.49, O 2.50, O 2.51, O 2.67, O 2.72, O 3.05", "guest_moves_Å": 3.3, "film's_largest_move_Å": 2.6, "lesser_sites_passed": 1}, {"top_eV": 2.04, "neighbours_at_the_top_Å": "O 2.39, O 2.48, O 2.50, O 2.51, O 2.53, O 2.99, Te 3.10", "next_site_eV": 1.64, "neighbours_there_Å": "O 2.38, O 2.46, O 2.53, O 2.67, O 2.69, O 2.70, O 2.73", "guest_moves_Å": 3.5, "film's_largest_move_Å": 2.3, "lesser_sites_passed": 3}], "film's_bonds_changed_at_the_end": {"broken": {"Te–O": 5}, "made": {"Te–O": 7}}, "lasting_change_in_the_film_eV": 0.83}}}, "doubts": ["Some of these results are doubtful; see the notes after them."], "notes_on_the_results": {"doubts": ["In cell 2 the guest leaves the film damaged, so a lower way probably exists, which may be a collective one."]}, "run_times": ["further relaxations at one charge, in r²SCAN at the searches' cutoff, in our DFT code, 2 runs (103 atoms): 86 to 102 s each on one H100.", "a stretch of the search for hops, in r²SCAN at the searches' cutoff, in our DFT code, 3 runs (103 atoms): 297 to 1,189 s each on one H100.", "searches for saddles and their ends with a learned potential, and not DFT, 2 runs (103 atoms): 346 to 391 s each on one shared H100.", "saddles from proposed paths, in r²SCAN at the searches' cutoff, in our DFT code (103 atoms): 104 s on one H100.", "single points in r²SCAN, with the search for lower states, in our DFT code, 8 runs (102 to 103 atoms): 75 to 607 s each on 8 vCPUs (AMD EPYC 9755).", "single points in r²SCAN, then r²SCAN+rVV10, then PBEsol, with the search for lower states, in our DFT code, 6 runs (103 atoms): 113 to 152 s each on 8 vCPUs (AMD EPYC 9755).", "single points in HSE06, then DD-PBE0, with the search for lower states, in our DFT code, 6 runs (103 atoms): 15 to 23 s each on one H100.", "relaxations of the film with the guest taken out, in r²SCAN at the searches' cutoff, in our DFT code, 2 runs (102 atoms): 384 to 608 s each on 4 vCPUs (AMD EPYC 9755)."]}